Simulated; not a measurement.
{"formula": "NbO2", "space_group": "Pbca", "property": "plasma frequency and Fermi velocity", "method": {"name": "r²SCAN", "program": "The DFT code and BoltzTraP2 26.3.1", "known_error": "In our tests on 28 metals, its plasma frequencies missed the measured ones by 13% in the median and were mostly too high, most of all in the magnets Fe and FeSn, at 1.7 and 2.6 times the measured."}, "notes": ["BoltzTraP2 interpolated the bands from 945 irreducible k-points. The sums over the Fermi surface are at 300 K, without spin–orbit coupling. The plasma frequency is Drude's, unscreened. All electrons are taken to have one mean free path λ, which isn't calculated. Correlations that make electrons heavier are left out.", "These are the figures of the magnetic order that is given, and can change much with that order.", "The remaining notes are on the crystal's structure and ground state.", "Without a U, r²SCAN can turn an insulating oxide or halide with moments into a metal.", "r²SCAN can give a metal moments that are too large, or that the real one lacks, and can choose the wrong order."], "caution": "Some of these results are doubtful; see the notes after them.", "values": {"plasma_frequency_eV": 0.72, "rms_fermi_velocity_1e5_m_per_s": 1.39, "resistivity_times_mean_free_path_1e-16_ohm_m2": 140, "lowest_plasma_frequency_eV": 0.15, "highest_plasma_frequency_eV": 0.92, "resistivity_times_mean_free_path_along_best_axis_1e-16_ohm_m2": 87.0, "resistivity_times_mean_free_path_along_worst_axis_1e-16_ohm_m2": null}, "structure": {"cell": {"a": 4.987, "b": 5.348, "c": 9.832}, "sites": [["Nb", "8c", 0.055, 0.1475, 0.1415], ["O", "8c", 0.1827, 0.6515, 0.5302], ["O", "8c", 0.2437, 0.6011, 0.7821]], "relaxed_in": "r²SCAN", "starting_structure": "a calculated one from the Materials Project"}, "ground_state": {"method": "r²SCAN", "program": "dft", "energy_above_hull_meV_per_atom": 53, "magnetic_order": "antiferromagnetic", "kind_of_order_is_decided_in_this_method": false}, "notes_on_the_results": {"notes": ["The plasma frequency is 0.92 eV along a, 0.84 along b and 0.15 along c, with a root mean square of 0.72. On their own k-mesh, these sums have 0.11 states per eV and atom at the Fermi level.", "The resistivity times λ is 87.0 × 10⁻¹⁶ Ω m² along a, 104 along b and 2600 along c, with a harmonic mean of 140. A product of over 999 isn't given as a value, since it is only rough, and the k-mesh's noise can make it far too low.", "A plasma frequency under 0.2 eV may be mostly the k-mesh's noise.", "In this method it has few carriers, whose number rests on a slight overlap of the bands, so these figures are only rough.", "The remaining notes are on the crystal's structure and ground state.", "The crystal lies 53 meV per atom above another structure of this formula, one from the Materials Project in space group I4_1/a.", "The magnetic order is undecided, since the lowest states are too close to rank with confidence."]}, "run_times": {"this_property": ["r²SCAN single point with band energies, 7 runs (24 atoms, 392 k-points, spin-polarised): from 51 s (bands at 64 k-points) to 2.7 min (bands at 320 k-points) on 16 vCPUs (AMD EPYC), summing to 15 min.", "BoltzTraP2, band interpolation and Boltzmann transport, 4 runs (24 atoms): from 4 s (14 bands, 64 irreducible k-points) to 9 s (16 bands, 945 irreducible k-points) on 4 vCPUs (AMD EPYC), summing to 25 s.", "Together these used 3.9 vCPU-hours."]}}